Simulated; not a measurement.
{"formula": "CaMn(PO4)2", "space_group": "P-3", "property": "band gap and magnetic moments under pressure", "method": {"name": "r²SCAN+U (U = 1.7 eV on Mn), from cells of slightly less and more volume with the shape and atoms relaxed, at 0 K", "program": "dft", "known_error": "In our tests of r²SCAN on nine mostly stiff crystals without moments, the gap's dE/d ln V was on average 1.0 eV from the measured one and its dE/dP 7 meV per GPa, though a soft crystal's error per GPa can be many times that, and those tests say nothing of a magnet's slopes."}, "notes": ["The remaining notes are on the crystal's structure and ground state.", "In our tests on oxides, the gap in r²SCAN with a U missed measured ones by 0.5 eV on average, and was about as often too wide as too narrow.", "r²SCAN+U can choose the wrong magnetic order, or give one to a crystal that really has none."], "caution": "The crystal's structure or ground state is in some doubt; see the notes after the results.", "values": {"gap_slope_with_pressure_meV_per_GPa": 31.1, "gap_slope_with_log_volume_eV": -2.19, "least_direct_gap_slope_with_log_volume_eV": -2.67, "log_moment_slope_with_log_volume": 0.22, "hydrostatic_bulk_modulus_GPa": 70.4}, "structure": {"cell": {"a": 4.737, "c": 6.89}, "sites": [["Ca", "1a", 0, 0, 0], ["Mn", "1b", 0, 0, 0.5], ["P", "2d", "1/3", "2/3", 0.2615], ["O", "2d", "1/3", "2/3", 0.0428], ["O", "6g", 0.0513, 0.3343, 0.3316]], "relaxed_in": "r²SCAN+U (U = 1.7 eV on Mn)", "starting_structure": "a calculated one from the Alexandria database"}, "ground_state": {"method": "r²SCAN+U", "program": "dft", "energy_above_hull_meV_per_atom": 45, "band_gap_eV": 2.16, "magnetic_order": "ferromagnetic", "kind_of_order_is_decided_in_this_method": false}, "notes_on_the_results": {"notes": ["With 2% less and more volume (steps of 0.02 in ln V), and the shape and atoms relaxed, in the same magnetic order, the pressure changes by +1.49 and −1.33 GPa, which is a bulk modulus of 70.4 GPa. Each 1% of volume changes a by 0.31% and c by 0.38%.", "The r²SCAN+U gap changes by +44 meV when squeezed and by −43 meV when stretched, so dE/d ln V is −2.19 eV and dE/dP is 31.1 meV per GPa.", "The least direct gap changes by +54 meV when squeezed and by −52 meV when stretched, so its dE/d ln V is −2.67 eV and its dE/dP is 37.9 meV per GPa.", "The integral of the spin density's size, which is 0.29 μB per atom, changes by −0.43% when squeezed and by +0.43% when stretched, so d ln m/d ln V is 0.22. The net moment doesn't change.", "The remaining notes are on the crystal's structure and ground state.", "The crystal lies 45 meV per atom above another structure of this formula, one from OQMD in space group C2/m.", "The magnetic order is undecided, since the lowest states are too close to rank with confidence.", "The gap depends on the order: in r²SCAN+U and on the same k-points, another state, with opposed spins and no net moment, has a gap that is 0.06 eV wider."]}, "run_times": {"this_property": ["r²SCAN+U relaxation in a fixed cell, 7 runs (12 atoms, 384 k-points, spin-polarised): from 7 s (1 step) to 32 s (4 steps) on 16 vCPUs, summing to 1.8 min.", "r²SCAN+U single point with band energies, 3 runs (12 atoms, 384 k-points, bands at 35 k-points, spin-polarised): 6 to 13 s each on 16 vCPUs, summing to 27 s.", "Together these used 35 vCPU-minutes."]}}